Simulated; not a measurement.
{"material": "amorphous SiO₂/largely crystalline HfO₂ with an oxide layer of 75% Sm and 25% Rb", "family": "dipole layers between amorphous silica and largely crystalline hafnia", "design": {"dopant": "Rb", "codopant": "Sm", "share": 75}, "added_cations_1e14_per_cm2": {"Rb": 1.81, "Sm": 5.44}, "method": "Learned potentials made this structure. NEP89 quenched the two films, and PET-MAD relaxed them, and then, with every mass set to 25 u, melted the middle of the stack at 5000 K, held it at 3200 K for 4.5 ps, cooled it to 1400 K in 9 ps and then to 100 K, and relaxed it. r²SCAN in our DFT code at 500 eV (PAW, Γ point, dipole correction) then relaxed it for up to 12 steps, towards 0.12 eV/Å. Atoms tagged 0 stayed where the potentials put them, and those tagged 2 moved as one body. The undoped stacks' and crystalline oxides' values were calculated beforehand in our DFT code, with the same PAW files. A threshold shift is the vacuum step of a blank, which is the same stack with a layer of HfO₂, less this stack's. The learned potential is poor for open 4f shells, so it melted Y in place of Sm, and only the DFT relaxation tells the two apart. There Sm is trivalent, with its 4f electrons held in the core, so their levels are left out of the gap.", "check_against_measurements": "This method missed its check: for six elements, differences between mean shifts were 0.32 V off, where 0.25 was allowed and predicting no change gives 0.44. That supports a large change's direction, and not its size. The other quantities are unchecked. No measured shift was compared for Rb. No measured shift was compared for Sm.", "limits": "There is no silicon channel, gate metal or fixed charge, and the layer was put at the interface by hand. The potentials have no explicit long-range electrostatics. PET-MAD's energies favour large dipoles more than r²SCAN's do, so it probably exaggerates differences between layers. The slab's free faces can set its gap. The melt's height is fixed by an assumed volume for each oxide, which the added thickness mostly repeats.", "note": "This is one small glass. Its step scatters from glass to glass by 0.6 to 1.2 V, depending on the layer, so only the mean of many is a prediction. A state's shares are as our DFT code divides it among the atoms, and another division would give other shares.", "caution": "Some of these results are doubtful; see the notes after them.", "zero_of_the_shifts": "The blank only adds HfO₂ to HfO₂, which should shift nothing, yet its vacuum step lies 0.26 ± 0.05 V from that of the stack with no layer, for an unknown cause. So the zero of these shifts is unsure by about that much, and those from the blank were mostly more negative than the measured ones.", "threshold_shift_of_all_cells_V": {"mean": -0.799, "standard_error": 0.088, "cells": 126, "mean_from_the_stack_with_no_layer": -0.53}, "r2SCAN": {"vacuum_step_hafnia_less_silica_eV": -1.157, "slab_gap_eV": 4.331, "highest_filled_state_shares": {"O": 0.95, "Si": 0.0, "Hf": 0.04, "Sm": 0.0, "Rb": 0.0}, "lowest_empty_state_shares": {"O": 0.53, "Si": 0.02, "Hf": 0.28, "Sm": 0.06, "Rb": 0.11}, "threshold_shift_V": -0.705, "largest_force_left_eV_per_angstrom": 0.329, "dopants": {"Rb": {"effective_coordination_number": 4.95, "oxygen_bond_angstrom": 3.102, "share_of_its_oxygens_on_Si": 0.7, "share_of_its_oxygens_on_Hf": 0.3}, "Sm": {"effective_coordination_number": 5.38, "oxygen_bond_angstrom": 2.305, "share_of_its_oxygens_on_Si": 0.57, "share_of_its_oxygens_on_Hf": 0.43}}, "Si_O_Si_bridges": 42, "oxygens_on_one_Si": 12, "O_O_bonds": 0}, "structure_from_the_learned_potentials": {"cell_angstrom": [10.5, 10.5, 29.0], "elements": "O O O O Si O Si O O O O O Si O O Si Si Si O Si Si O O O Si O Si O O Si O O O Si O O O O O Si Si O O Si O O O O O Si Si O O O O O O Si Si O Si O O O Si Si O O Si O O Si O Hf Hf O O O O O O O O O O O O Hf O O Hf Hf O O O Hf Hf O O Hf O Hf Hf O Hf Hf Hf Hf O O Hf O Hf O O O O O O O O O O Hf O O O O Hf Hf Hf Hf O O O O Hf O Hf O O Hf O O O Sm O Sm O O O Rb O Sm O Sm O O Rb O Sm Sm", "tags": "010011110010000101000110111100010010000011101100100010111111000110101101212112222211122112221222111211121121112222121111211121222112122222212111111111111111111111", "positions_angstrom": [[7.958, 3.794, 7.504], [6.088, 8.462, 9.867], [5.118, 6.359, 5.204], [9.864, 5.05, 5.953], [2.917, 9.607, 9.476], [0.963, 2.83, 9.712], [3.926, 4.916, 10.215], [6.454, 9.663, 12.174], [9.252, 0.925, 7.656], [0.346, 1.408, 5.522], [5.038, 5.993, 9.743], [6.62, 9.999, 7.518], [1.799, 3.466, 8.467], [5.679, 4.941, 7.293], [5.818, 0.955, 5.345], [10.209, 6.548, 11.989], [1.825, 1.175, 6.2], [5.596, 10.042, 15.64], [1.164, 7.209, 6.411], [4.845, 2.131, 5.896], [5.746, 4.946, 5.66], [6.441, 3.544, 9.566], [8.132, 1.02, 12.604], [1.703, 10.051, 6.206], [0.952, 1.352, 10.461], [2.218, 9.548, 18.2], [6.31, 6.89, 10.223], [7.308, 3.724, 12.064], [5.318, 7.782, 7.534], [0.31, 5.913, 6.985], [3.46, 8.271, 5.859], [5.897, 1.631, 11.348], [8.858, 8.914, 8.685], [5.643, 9.071, 8.467], [2.957, 8.509, 10.688], [2.117, 8.838, 8.284], [7.311, 4.863, 5.195], [4.976, 3.59, 5.144], [1.847, 2.175, 7.488], [2.095, 8.552, 6.686], [9.03, 7.362, 9.182], [6.851, 0.536, 15.089], [7.743, 0.407, 10.006], [9.296, 1.217, 6.026], [10.12, 4.944, 11.879], [3.258, 3.969, 9.076], [4.357, 10.012, 8.785], [9.771, 6.56, 8.01], [7.64, 6.533, 9.373], [6.4, 3.652, 7.977], [5.002, 7.804, 5.934], [8.697, 2.614, 5.45], [9.78, 7.321, 10.612], [8.28, 0.032, 5.476], [10.292, 0.355, 9.906], [10.254, 7.798, 20.173], [2.748, 5.779, 10.918], [8.994, 0.019, 9.01], [7.022, 0.45, 11.48], [1.172, 7.222, 12.323], [6.719, 10.214, 5.881], [3.318, 1.574, 5.622], [5.481, 2.404, 7.406], [0.686, 1.69, 12.008], [8.251, 0.536, 14.205], [8.514, 4.124, 6.008], [2.307, 0.482, 10.091], [6.064, 8.851, 5.256], [6.107, 3.208, 11.107], [6.495, 6.767, 11.808], [1.253, 4.799, 7.717], [2.658, 7.238, 11.661], [6.354, 2.49, 22.032], [8.712, 9.447, 19.698], [7.819, 2.488, 23.425], [10.143, 9.58, 18.229], [10.296, 4.145, 20.124], [1.101, 5.99, 22.036], [1.102, 9.495, 22.032], [1.104, 2.493, 22.042], [9.077, 9.503, 21.835], [3.865, 7.744, 23.791], [7.711, 0.764, 20.077], [10.082, 2.309, 18.117], [10.157, 6.032, 18.243], [6.672, 4.236, 23.854], [3.828, 9.504, 21.836], [1.042, 0.728, 18.669], [7.483, 2.395, 18.072], [3.864, 4.242, 23.802], [5.241, 7.738, 22.326], [7.824, 5.987, 23.424], [5.014, 4.313, 20.192], [1.427, 7.743, 23.844], [9.08, 2.491, 21.843], [5.235, 0.74, 22.324], [6.172, 4.092, 18.465], [5.092, 0.01, 17.086], [9.186, 1.759, 14.728], [10.486, 0.743, 22.327], [4.936, 2.516, 18.301], [6.398, 6.503, 16.383], [3.547, 9.398, 19.806], [6.677, 7.738, 23.85], [3.714, 6.088, 19.61], [6.278, 0.799, 18.519], [7.824, 9.492, 23.421], [3.51, 2.541, 19.733], [10.251, 0.793, 20.217], [2.459, 0.749, 20.098], [2.574, 5.99, 23.421], [6.351, 9.49, 22.036], [2.572, 2.492, 23.43], [9.111, 4.242, 23.798], [2.091, 2.445, 18.218], [1.42, 0.74, 23.854], [4.48, 9.848, 14.518], [2.411, 7.692, 19.928], [2.229, 6.039, 18.04], [7.777, 4.368, 19.656], [9.111, 0.74, 23.8], [7.057, 4.592, 16.692], [2.546, 4.326, 19.851], [8.918, 6.095, 19.784], [6.668, 0.74, 23.85], [0.394, 4.27, 16.422], [3.862, 0.743, 23.798], [1.423, 4.244, 23.856], [10.489, 7.743, 22.323], [8.867, 2.458, 19.729], [1.0, 7.752, 18.367], [10.488, 4.24, 22.33], [7.574, 9.847, 17.982], [9.078, 5.993, 21.838], [9.116, 7.744, 23.792], [3.831, 5.988, 21.838], [2.573, 9.495, 23.42], [3.829, 2.495, 21.844], [5.236, 4.237, 22.33], [7.796, 7.635, 19.416], [6.352, 5.986, 22.039], [1.023, 4.31, 18.393], [4.88, 7.832, 20.139], [0.451, 7.904, 16.35], [4.986, 0.533, 20.074], [5.482, 8.222, 13.388], [6.318, 8.538, 15.738], [10.235, 6.094, 15.408], [4.664, 3.977, 11.371], [5.86, 6.126, 14.545], [9.036, 9.679, 14.447], [1.604, 9.797, 14.054], [5.165, 5.893, 17.99], [8.843, 8.924, 16.423], [9.349, 6.913, 13.326], [7.591, 5.553, 13.276], [8.332, 6.833, 16.129], [9.0, 4.364, 14.43], [3.436, 4.641, 13.9], [3.638, 7.294, 12.907], [9.513, 2.98, 12.701], [8.898, 3.191, 16.326]]}, "structure_after_r2SCAN": {"cell_angstrom": [10.5, 10.5, 29.0], "elements": "O O O O Si O Si O O O O O Si O O Si Si Si O Si Si O O O Si O Si O O Si O O O Si O O O O O Si Si O O Si O O O O O Si Si O O O O O O Si Si O Si O O O Si Si O O Si O O Si O Hf Hf O O O O O O O O O O O O Hf O O Hf Hf O O O Hf Hf O O Hf O Hf Hf O Hf Hf Hf Hf O O Hf O Hf O O O O O O O O O O Hf O O O O Hf Hf Hf Hf O O O O Hf O Hf O O Hf O O O Sm O Sm O O O Rb O Sm O Sm O O Rb O Sm Sm", "tags": "010011110010000101000110111100010010000011101100100010111111000110101101212112222211122112221222111211121121112222121111211121222112122222212111111111111111111111", "positions_angstrom": [[7.958, 3.794, 7.504], [6.099, 8.458, 9.86], [5.118, 6.359, 5.204], [9.864, 5.05, 5.953], [2.934, 9.586, 9.471], [0.934, 2.824, 9.701], [3.982, 4.93, 10.233], [6.6, 9.74, 12.151], [9.252, 0.925, 7.656], [0.346, 1.408, 5.522], [5.129, 5.97, 9.731], [6.62, 9.999, 7.518], [1.799, 3.466, 8.467], [5.679, 4.941, 7.293], [5.818, 0.955, 5.345], [10.251, 6.731, 11.752], [1.825, 1.175, 6.2], [6.038, 10.269, 15.814], [1.164, 7.209, 6.411], [4.845, 2.131, 5.896], [5.746, 4.946, 5.66], [6.46, 3.552, 9.562], [8.237, 1.175, 12.561], [1.703, 10.051, 6.206], [1.022, 1.317, 10.411], [3.002, 10.034, 17.866], [6.352, 6.907, 10.283], [7.354, 3.81, 12.053], [5.318, 7.782, 7.534], [0.31, 5.913, 6.985], [3.46, 8.271, 5.859], [5.964, 1.681, 11.358], [8.858, 8.914, 8.685], [5.643, 9.071, 8.467], [2.965, 8.538, 10.733], [2.117, 8.838, 8.284], [7.311, 4.863, 5.195], [4.976, 3.59, 5.144], [1.847, 2.175, 7.488], [2.095, 8.552, 6.686], [9.12, 7.409, 9.184], [7.151, 0.836, 15.149], [7.817, 0.483, 9.992], [9.296, 1.217, 6.026], [10.017, 5.183, 11.451], [3.24, 3.995, 9.115], [4.357, 10.012, 8.785], [9.771, 6.56, 8.01], [7.784, 6.582, 9.589], [6.4, 3.652, 7.977], [5.002, 7.804, 5.934], [8.697, 2.614, 5.45], [10.138, 7.606, 10.411], [8.28, 0.032, 5.476], [10.357, 0.33, 9.872], [11.073, 8.302, 19.901], [2.858, 5.843, 10.953], [9.032, 0.014, 9.004], [7.132, 0.548, 11.48], [1.234, 7.145, 12.388], [6.719, 10.214, 5.881], [3.318, 1.574, 5.622], [5.481, 2.404, 7.406], [0.873, 1.638, 11.97], [8.503, 0.827, 14.172], [8.514, 4.124, 6.008], [2.375, 0.497, 10.026], [6.064, 8.851, 5.256], [6.149, 3.265, 11.124], [6.429, 6.796, 11.87], [1.253, 4.799, 7.717], [2.734, 7.26, 11.732], [7.172, 2.993, 21.759], [9.59, 9.996, 19.433], [8.637, 2.991, 23.151], [10.975, 10.072, 17.948], [11.118, 4.64, 19.857], [1.919, 6.494, 21.762], [1.919, 9.998, 21.758], [1.922, 2.997, 21.768], [9.895, 10.007, 21.561], [4.683, 8.247, 23.517], [8.518, 1.278, 19.893], [10.931, 2.843, 17.866], [11.013, 6.482, 17.983], [7.489, 4.739, 23.581], [4.646, 10.008, 21.562], [1.879, 1.213, 18.368], [8.3, 2.89, 17.917], [4.681, 4.745, 23.528], [6.059, 8.242, 22.052], [8.642, 6.49, 23.15], [5.81, 4.717, 19.944], [2.244, 8.246, 23.57], [9.897, 2.994, 21.569], [6.053, 1.244, 22.051], [6.958, 4.513, 18.251], [5.702, 0.143, 17.37], [9.41, 2.108, 14.555], [11.303, 1.246, 22.053], [5.73, 2.942, 18.0], [7.052, 6.864, 16.271], [4.463, 9.92, 19.411], [7.494, 8.241, 23.577], [4.492, 6.589, 19.382], [7.108, 1.304, 18.382], [8.642, 9.995, 23.147], [4.32, 3.02, 19.464], [11.06, 1.271, 19.92], [3.284, 1.219, 19.775], [3.391, 6.494, 23.147], [7.169, 9.993, 21.762], [3.39, 2.995, 23.156], [9.929, 4.745, 23.524], [2.938, 2.933, 17.892], [2.237, 1.244, 23.58], [4.789, 10.066, 14.845], [3.261, 8.235, 19.595], [3.076, 6.532, 17.756], [8.609, 4.918, 19.342], [9.928, 1.243, 23.526], [7.602, 4.878, 16.345], [3.34, 4.808, 19.561], [9.773, 6.608, 19.493], [7.486, 1.244, 23.576], [1.275, 4.773, 16.061], [4.679, 1.246, 23.524], [2.241, 4.748, 23.582], [11.306, 8.246, 22.049], [9.719, 2.983, 19.484], [1.836, 8.246, 18.051], [11.305, 4.743, 22.056], [8.411, 10.463, 17.769], [9.896, 6.496, 21.565], [9.933, 8.248, 23.518], [4.649, 6.491, 21.565], [3.39, 9.998, 23.146], [4.646, 2.998, 21.57], [6.054, 4.74, 22.056], [8.747, 8.139, 18.81], [7.17, 6.489, 21.765], [1.848, 4.806, 18.079], [5.725, 8.322, 19.872], [1.168, 8.308, 16.056], [5.797, 1.121, 19.911], [5.556, 8.389, 13.47], [6.872, 8.846, 15.815], [11.012, 6.536, 14.833], [4.693, 3.992, 11.39], [6.131, 6.471, 14.621], [9.382, 10.021, 14.344], [1.962, 10.254, 13.852], [5.943, 6.313, 17.87], [9.48, 9.143, 16.32], [9.347, 7.221, 12.987], [7.815, 5.668, 13.304], [8.985, 7.007, 15.767], [9.741, 4.669, 14.077], [3.96, 4.604, 14.532], [3.621, 7.422, 13.035], [9.736, 3.153, 12.376], [9.64, 3.677, 16.082]]}, "notes_on_the_results": {"known_limit": "Where our DFT code holds a lanthanide's 4f shell in the core, it uses pslibrary's PAW files with an added f projector. That projector was set by agreement with VASP, so a repeat in VASP isn't wholly independent. "}, "run_times": ["melt and quench of 2 cells with the learned potential PET-MAD, 64 runs (162 atoms): 2,104 to 6,999 s each on 4 vCPUs (AMD EPYC, Intel Xeon).", "r²SCAN relaxation in our DFT code, 127 runs (162 atoms): 196 to 1,359 s each on 16 vCPUs (AMD EPYC, Intel Xeon).", "HSE06 single point in our DFT code, 4 runs (162 atoms): 490 to 1,117 s each on 16 vCPUs (AMD EPYC, Intel Xeon)."]}